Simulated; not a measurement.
{"layers_of": "CHC", "formula": "C2H", "series": "Only the coverage changes.", "face": "Ni₂Al₃(10-11)", "about": "Part of a network of reactions for the thermal atomic layer deposition of Ni2Al3 on itself. The slab was cut from the crystal at rev-vdW-DF2's lattice (a = 4.023, c = 4.895 Å), and is 8.5 Å thick, with its lowest 56% of atoms held and Al outermost. In rev-vdW-DF2 it had the lowest surface energy of 27 endings of 9 low-index faces that aren't polar, each in its smallest cell, at chemical potentials midway between those of the film's equilibria with its two neighbouring solids. In rev-vdW-DF2's tests of this slab with Cl, CO and an adatom, a finer k-mesh than the energies' moved an energy of adsorption by up to 0.01 eV (0.9%), a wider cell (where the site was the same) by 0.01 eV (0.9%), and more held layers by 0.04 eV (2.9%), where the percentages are of those energies' mean size.", "method": "Plane-wave PAW DFT in our DFT code. rev-vdW-DF2 made the structures and vibrations, from starts that learned potentials proposed, and r²SCAN+rVV10, optB88-vdW and RPBE are single points on those structures. optB88-vdW is close kin to rev-vdW-DF2, so their agreement shows little. RPBE has no dispersion, so it binds large fragments too weakly, to the slab and to each other. A star marks what is adsorbed. Energies are electronic, with no zero-point energy unless they say so. PET-MAD ran with D3 dispersion. The slab is Al60Ni30, with its lowest 50 atoms held, in a cell of 1.21 nm² by 27.5 Å, with a dipole correction. Its k-mesh is 2×2 shifted for structures and 3×3 for energies, which are extrapolated from a Gaussian smearing of 0.2 eV. Each energy had a search for lower electronic states. rev-vdW-DF2's also tested for a magnet, and the other methods have spin only where it found one. Each layer is the lowest that was found with every copy whole and touching the slab, and with no atom of the slab over about 1.8 Å from its site. It has to repeat with the cell, so an order that doesn't fit is missed. Copies may not come within bonding distance, of about 1.25 single bonds, except by metal, Si or B atoms, or as bare P. Nothing here tests a layer against breaking up, or against a compound of the film.", "known_errors": ["Against 9 binding energies of H, O and small molecules on Ru, Rh and Ir, derived from measurements, the mean absolute error was 0.33 eV (29% of the mean size) in rev-vdW-DF2, 0.49 (43%) in r²SCAN+rVV10, 0.33 (29%) in optB88-vdW and 0.29 (25%) in RPBE. In rev-vdW-DF2, all of them were too strong. RPBE's error is mostly that of NH₃ and two alkanes, which it binds too weakly or not at all. In rev-vdW-DF2, 7 differences between them of over 0.2 eV (0.61 on average) were 25% off, and 100% had the right sign. So rev-vdW-DF2 missed our pass mark (0.2 eV and 25%, with differences under 50% off and 85% right in sign). Trends between faces are barely tested. No measured case had a halogen, a precursor or a large ligand, or was on Mo or a compound.", "Against the 7 densest layers seen in vacuum on Ru and Rh, the mean absolute error was 0.10 of a layer (17% of the mean size) in rev-vdW-DF2, 0.14 (23%) in r²SCAN+rVV10, 0.10 (17%) in optB88-vdW and 0.08 (14%) in RPBE. Ours end where one more molecule binds by under 30 kT, partly at assumed temperatures, and Cl's and Br's were 56% and 31% too dense in rev-vdW-DF2, though slow sticking may limit the measured ones. Against 2 measured falls of binding with coverage on Ru, the mean absolute error was 0.18 eV (41% of the mean size) in rev-vdW-DF2, 0.15 (34%) in r²SCAN+rVV10, 0.18 (40%) in optB88-vdW and 0.07 (16%) in RPBE. So rev-vdW-DF2 met our pass mark (20% in the layers, and 0.2 eV and 50% in the falls). No measured case was of a large ligand, or on Mo or a compound.", "For 42 random fragments and faces, a search twice as long from another seed differed by 0.010 eV a copy on average over 216 counts (4% of their mean change with coverage), and 0.24 at worst, where no atom of the slab had moved by over 0.8 Å. Where one had, it was 0.037 eV a copy on average over 69 counts (11% of their mean change with coverage), and 0.23 at worst.", "In 54 random cases with no spin in the narrower cells, VASP's r²SCAN+rVV10 gave the changes in a copy's mean energy with coverage within 0.011 eV of this program's on average (2.4% of their mean size), and 0.05 eV at worst."], "search": "At each count the learned potential PET-MAD began 64 to 128 relaxations, of ordered and random arrangements and of changes to the lowest. Another learned potential also ranked the lowest, with short anneals. DFT relaxed up to 5 of each count, and a lower one may exist.", "reaction": "2 CH4(g) → CHC* + 3.5 H2(g)", "how_to_read": "A further copy's energy is the mean for those added since the row before. Structures have z from the clean slab's highest atom. Distances between copies leave out H. Only the last listed copy vibrates, with everything else still, and it needn't be a typical one.", "clean_face_in_rev-vdW-DF2": {"sides_Å": [[11.72, 0.0], [-5.55, 10.32]], "repeats_of_its_smallest_cell": 5, "work_function_eV": 3.87, "highest_atoms_Å": "Ni -1.27 9.65 -1.27; Ni 0.83 1.39 -1.27; Ni 2.19 7.58 -1.27; Ni 5.64 5.52 -1.28; Ni 9.09 3.45 -1.27; Ni 6.43 2.92 -1.21; Ni 2.98 4.98 -1.21; Ni 9.88 0.86 -1.21; Ni -3.93 9.11 -1.21; Ni -0.48 7.05 -1.21; Al 5.34 1.11 0.00; Al 1.90 3.17 0.00; Al 3.25 9.36 0.00; Al 6.70 7.30 0.00; Al -1.56 5.23 0.00; Al 7.98 1.59 -0.06; Al 4.53 3.67 -0.06; Al 5.88 9.85 -0.06; Al -2.38 7.78 -0.06; Al 1.07 5.72 -0.06; Al 0.63 8.89 -0.01; Al 2.72 0.63 0.00; Al 4.08 6.82 0.00; Al 7.53 4.76 -0.01; Al -0.73 2.70 -0.01"}, "layers": [{"copies": 1, "per_nm²": 0.8, "each_further_copy_eV": {"rev-vdW-DF2": 2.69, "r²SCAN+rVV10": 2.93, "optB88-vdW": 2.59, "RPBE": 3.24, "range": "0.65 eV, 23% of their mean size (0.34 eV without RPBE)", "signs": "agree"}, "in_rev-vdW-DF2": {"copies_by_their_bonds": {"C to 2 Al; C to 3 Al": 1}, "bonds_to_the_slab_Å": {"C–Al": "1.93 to 2.25"}, "mean_bader_charge_e": -2.5, "work_function_eV": 3.92, "largest_move_of_a_slab_atom_Å": 0.51, "the_last_copy's_wavenumbers_cm-1": "261 308 372 425 513 637 1046 1250 2935", "structure_Å": "C 3.36 1.92 1.02; C 4.46 2.57 1.58; H 5.03 2.21 2.46"}}, {"copies": 2, "per_nm²": 1.7, "each_further_copy_eV": {"rev-vdW-DF2": 2.74, "r²SCAN+rVV10": 2.97, "optB88-vdW": 2.63, "RPBE": 3.31, "range": "0.68 eV, 23% of their mean size (0.34 eV without RPBE)", "signs": "agree"}, "mean_of_all_copies_eV": {"rev-vdW-DF2": 2.71, "r²SCAN+rVV10": 2.95, "optB88-vdW": 2.61, "RPBE": 3.27}, "in_rev-vdW-DF2": {"copies_by_their_bonds": {"C to 2 Al; C to 3 Al": 2}, "bonds_to_the_slab_Å": {"C–Al": "1.93 to 2.28"}, "to_the_nearest_other_copy_Å": "5.51", "mean_bader_charge_e": -2.46, "work_function_eV": 3.96, "largest_move_of_a_slab_atom_Å": 0.49, "the_last_copy's_wavenumbers_cm-1": "254 300 364 424 511 637 1040 1267 2934", "structure_Å": "C -3.50 6.03 1.03; C -2.40 6.69 1.58; H -1.83 6.32 2.45; C 3.52 1.84 1.03; C 3.57 3.12 1.58; H 2.98 3.45 2.45"}}, {"copies": 4, "per_nm²": 3.3, "each_further_copy_eV": {"rev-vdW-DF2": 3.03, "r²SCAN+rVV10": 3.26, "optB88-vdW": 2.92, "RPBE": 3.65, "range": "0.73 eV, 23% of their mean size (0.34 eV without RPBE)", "signs": "agree"}, "mean_of_all_copies_eV": {"rev-vdW-DF2": 2.87, "r²SCAN+rVV10": 3.11, "optB88-vdW": 2.77, "RPBE": 3.46}, "in_rev-vdW-DF2": {"copies_by_their_bonds": {"C to 2 Al; C to 3 Al": 4}, "bonds_to_the_slab_Å": {"C–Al": "1.92 to 2.37"}, "to_the_nearest_other_copy_Å": "3.28 to 3.36", "mean_bader_charge_e": -2.43, "work_function_eV": 4.12, "largest_move_of_a_slab_atom_Å": 0.47, "the_last_copy's_wavenumbers_cm-1": "263 349 370 417 468 655 1059 1258 2874", "structure_Å": "C 0.24 3.76 1.05; C 0.41 5.00 1.66; H -0.12 5.30 2.58; C 3.31 1.91 1.03; C 3.51 3.14 1.61; H 2.96 3.50 2.49; C 8.14 6.52 0.97; C 8.88 5.45 1.47; H 8.56 4.86 2.36; C 1.87 10.26 0.98; C 0.57 10.45 1.46; H 0.20 9.94 2.37"}}, {"copies": 5, "per_nm²": 4.1, "each_further_copy_eV": {"rev-vdW-DF2": 3.07, "r²SCAN+rVV10": 3.31, "optB88-vdW": 2.95, "RPBE": 3.68, "range": "0.73 eV, 22% of their mean size (0.36 eV without RPBE)", "signs": "agree"}, "mean_of_all_copies_eV": {"rev-vdW-DF2": 2.91, "r²SCAN+rVV10": 3.15, "optB88-vdW": 2.8, "RPBE": 3.5}, "in_rev-vdW-DF2": {"copies_by_their_bonds": {"C to 2 Al; C to 3 Al": 4, "C to 2 Al; C to 4 Al": 1}, "bonds_to_the_slab_Å": {"C–Al": "1.92 to 2.53"}, "to_the_nearest_other_copy_Å": "3.34 to 3.58", "mean_bader_charge_e": -2.34, "work_function_eV": 4.17, "largest_move_of_a_slab_atom_Å": 0.44, "the_last_copy_is_bonded": "C to 2 Al; C to 3 Al", "the_last_copy's_wavenumbers_cm-1": "230 262 329 419 516 706 1048 1311 2924", "structure_Å": "C 0.08 3.87 1.04; C 0.13 5.15 1.56; H -0.54 5.52 2.35; C 1.18 10.67 0.93; C 1.91 9.62 1.48; H 1.59 9.06 2.38; C 3.39 1.91 1.04; C 3.54 3.15 1.61; H 3.01 3.52 2.50; C 5.07 7.92 1.06; C 5.22 9.16 1.66; H 4.69 9.48 2.58; C -3.33 5.90 1.04; C -3.27 7.18 1.54; H -3.92 7.56 2.34"}}, {"copies": 7, "per_nm²": 5.8, "each_further_copy_eV": {"rev-vdW-DF2": 3.93, "r²SCAN+rVV10": 4.27, "optB88-vdW": 3.79, "RPBE": 4.51, "range": "0.72 eV, 17% of their mean size (0.48 eV without RPBE)", "signs": "agree"}, "mean_of_all_copies_eV": {"rev-vdW-DF2": 3.2, "r²SCAN+rVV10": 3.47, "optB88-vdW": 3.08, "RPBE": 3.79}, "in_rev-vdW-DF2": {"copies_by_their_bonds": {"C to 2 Al; C to 3 Al": 3, "C to 2 Al; C to 4 Al": 2, "C to 1 Al; C to 2 Al": 2}, "bonds_to_the_slab_Å": {"C–Al": "1.92 to 2.54"}, "to_the_nearest_other_copy_Å": "2.93 to 3.41", "mean_bader_charge_e": -1.95, "work_function_eV": 3.98, "largest_move_of_a_slab_atom_Å": 0.45, "the_last_copy_is_bonded": "C to 2 Al; C to 3 Al", "the_last_copy's_wavenumbers_cm-1": "233 314 381 432 457 691 1071 1289 2875", "structure_Å": "C -0.05 4.11 0.90; C 0.05 5.28 1.61; H -0.56 5.58 2.48; C -3.30 5.92 1.02; C -3.20 7.17 1.60; H -3.78 7.48 2.49; C -0.50 1.14 1.78; C -0.06 0.23 2.48; H 0.26 -0.54 3.17; C 4.49 5.30 1.72; C 4.89 4.34 2.39; H 5.19 3.55 3.05; C 1.67 10.72 1.05; C 0.82 9.85 1.68; H 0.44 9.97 2.71; C 5.34 8.20 0.91; C 4.05 8.41 1.38; H 3.60 7.82 2.21; C 3.93 1.95 0.95; C 2.66 2.24 1.42; H 2.26 1.83 2.37"}}, {"copies": 8, "per_nm²": 6.6, "each_further_copy_eV": {"rev-vdW-DF2": 3.92, "r²SCAN+rVV10": 4.35, "optB88-vdW": 3.74, "RPBE": 4.48, "range": "0.74 eV, 18% of their mean size (0.61 eV without RPBE)", "signs": "agree"}, "mean_of_all_copies_eV": {"rev-vdW-DF2": 3.29, "r²SCAN+rVV10": 3.58, "optB88-vdW": 3.17, "RPBE": 3.88}, "in_rev-vdW-DF2": {"copies_by_their_bonds": {"C to 2 Al; C to 4 Al": 3, "C to 2 Al": 2, "C to 2 Al; C to 3 Al": 2, "C to 1 Al; C to 2 Al": 1}, "bonds_to_the_slab_Å": {"C–Al": "1.94 to 2.51"}, "to_the_nearest_other_copy_Å": "2.93 to 3.29", "mean_bader_charge_e": -1.82, "work_function_eV": 3.89, "largest_move_of_a_slab_atom_Å": 0.56, "the_last_copy_is_bonded": "C to 2 Al; C to 3 Al", "the_last_copy's_wavenumbers_cm-1": "267 319 382 434 467 690 1070 1291 2871", "structure_Å": "C -0.22 4.15 0.95; C 0.81 4.80 1.62; H 1.38 4.36 2.45; C 8.05 3.01 1.93; C 8.11 3.41 3.09; H 8.18 3.79 4.09; C -3.42 6.13 0.91; C -2.39 6.75 1.58; H -1.80 6.31 2.39; C -0.41 1.02 1.83; C 0.02 0.12 2.55; H 0.35 -0.67 3.22; C 4.42 5.31 1.70; C 4.75 4.35 2.41; H 5.04 3.56 3.08; C 1.58 10.49 0.89; C 0.73 9.81 1.73; H 0.33 10.16 2.69; C 5.38 8.15 0.90; C 4.10 8.39 1.36; H 3.65 7.86 2.23; C 3.97 1.95 0.93; C 2.68 2.16 1.42; H 2.29 1.66 2.33"}}, {"copies": 9, "per_nm²": 7.4, "each_further_copy_eV": {"rev-vdW-DF2": 4.21, "r²SCAN+rVV10": 4.51, "optB88-vdW": 4.11, "RPBE": 5.01, "range": "0.90 eV, 20% of their mean size (0.40 eV without RPBE)", "signs": "agree"}, "mean_of_all_copies_eV": {"rev-vdW-DF2": 3.39, "r²SCAN+rVV10": 3.68, "optB88-vdW": 3.27, "RPBE": 4.0}, "in_rev-vdW-DF2": {"copies_by_their_bonds": {"C to 1 Al; C to 2 Al": 4, "C to 2 Al; C to 3 Al": 3, "C to 2 Al; C to 4 Al": 2}, "bonds_to_the_slab_Å": {"C–Al": "1.94 to 2.54"}, "to_the_nearest_other_copy_Å": "2.94 to 3.06", "mean_bader_charge_e": -1.68, "work_function_eV": 3.74, "largest_move_of_a_slab_atom_Å": 0.43, "the_last_copy_is_bonded": "C to 2 Al; C to 4 Al", "the_last_copy's_wavenumbers_cm-1": "166 309 356 450 486 618 978 1315 2958", "structure_Å": "C 8.15 6.54 0.91; C 8.93 5.50 1.38; H 8.61 4.84 2.22; C 6.09 4.34 1.72; C 5.12 4.18 2.46; H 4.31 4.06 3.16; C 1.35 10.50 0.92; C 2.16 9.54 1.44; H 1.96 8.91 2.33; C -0.77 8.43 1.71; C -1.76 8.31 2.44; H -2.58 8.21 3.12; C 9.06 2.11 1.81; C 9.95 2.37 2.62; H 10.66 2.61 3.39; C 0.23 3.95 0.93; C 0.35 5.13 1.64; H -0.22 5.40 2.54; C 3.20 2.48 0.98; C 4.05 1.54 1.45; H 4.01 1.02 2.43; C 1.45 0.20 1.79; C 0.50 -0.05 2.54; H -0.26 -0.27 3.27; C 5.08 8.42 0.85; C 4.83 7.38 1.71; H 5.30 7.19 2.68"}}, {"copies": 10, "per_nm²": 8.3, "each_further_copy_eV": {"rev-vdW-DF2": 4.57, "r²SCAN+rVV10": 5.02, "optB88-vdW": 4.38, "RPBE": 5.05, "range": "0.67 eV, 14% of their mean size (0.64 eV without RPBE)", "signs": "agree"}, "mean_of_all_copies_eV": {"rev-vdW-DF2": 3.51, "r²SCAN+rVV10": 3.81, "optB88-vdW": 3.38, "RPBE": 4.11}, "in_rev-vdW-DF2": {"copies_by_their_bonds": {"C to 1 Al; C to 2 Al": 4, "C to 2 Al; C to 3 Al": 2, "C to 4 Al": 2, "C to 2 Al; C to 4 Al": 1, "C to 1 Al": 1}, "bonds_to_the_slab_Å": {"C–Al": "1.95 to 2.50"}, "to_the_nearest_other_copy_Å": "2.91 to 3.06", "mean_bader_charge_e": -1.43, "work_function_eV": 3.26, "largest_move_of_a_slab_atom_Å": 0.45, "the_last_copy_is_bonded": "C to 1 Al; C to 2 Al", "the_last_copy's_wavenumbers_cm-1": "102 137 257 321 381 588 666 1901 3319", "structure_Å": "C 8.16 6.55 0.88; C 8.93 5.56 1.47; H 8.64 5.01 2.38; C 1.76 10.17 0.98; C 1.93 9.82 2.18; H 2.04 9.41 3.17; C 6.13 4.35 1.69; C 5.13 4.24 2.40; H 4.28 4.18 3.06; C 5.00 8.60 0.88; C 4.84 7.46 1.62; H 5.38 7.21 2.56; C 1.70 6.42 2.09; C 1.97 6.62 3.27; H 2.21 6.80 4.30; C 3.46 2.38 0.89; C 4.23 1.41 1.50; H 3.94 0.85 2.40; C -0.77 8.44 1.70; C -1.77 8.33 2.42; H -2.60 8.23 3.09; C 9.60 2.20 1.74; C 8.57 2.18 2.43; H 7.71 2.23 3.08; C 0.21 4.01 1.09; C 0.32 3.85 2.33; H 0.45 3.77 3.40; C 1.50 0.30 1.82; C 0.53 0.18 2.58; H -0.26 0.07 3.30"}}, {"copies": 11, "per_nm²": 9.1, "mean_of_all_copies_eV": {"rev-vdW-DF2": 3.58, "r²SCAN+rVV10": 3.92, "optB88-vdW": 3.45, "RPBE": 4.22}, "in_rev-vdW-DF2": {"copies_by_their_bonds": {"C to 2 Al; C to 3 Al": 5, "C to 2 Al": 3, "C to 2 Al; C to 3 Al and 1 Ni": 2, "C to 3 Al": 1}, "bonds_to_the_slab_Å": {"C–Al": "1.93 to 2.47", "C–Ni": "1.90 to 1.91"}, "to_the_nearest_other_copy_Å": "2.66 to 3.12", "mean_bader_charge_e": -1.73, "work_function_eV": 3.5, "largest_move_of_a_slab_atom_Å": 1.58, "the_last_copy_is_bonded": "C to 2 Al; C to 3 Al", "the_last_copy's_wavenumbers_cm-1": "292 327 462 495 550 769 1059 1327 2843", "structure_Å": "C 7.87 2.94 2.04; C 8.04 2.99 3.26; H 8.17 3.04 4.32; C 2.31 6.24 2.02; C 2.36 6.35 3.24; H 2.42 6.44 4.31; C 0.25 4.17 1.00; C -1.05 4.43 1.26; H -1.66 3.90 2.01; C 2.12 -0.16 2.53; C 3.08 -0.18 3.30; H 3.95 -0.15 3.93; C 1.38 10.52 1.03; C 2.23 9.48 1.28; H 2.01 8.68 2.00; C 9.88 0.98 0.60; C 10.82 1.08 1.59; H 10.59 1.58 2.55; C -0.38 7.12 0.58; C -0.74 7.98 1.58; H -0.20 8.00 2.55; C 3.93 1.93 0.96; C 3.10 2.82 1.56; H 3.26 3.30 2.54; C 5.24 4.70 1.76; C 5.44 5.17 2.89; H 5.64 5.60 3.85; C -3.68 6.07 0.85; C -3.64 7.05 1.82; H -4.07 6.88 2.83; C 4.95 7.91 0.86; C 5.80 8.42 1.83; H 5.85 7.97 2.84"}}, {"copies": 13, "per_nm²": 10.8, "mean_of_all_copies_eV": {"rev-vdW-DF2": 3.86, "r²SCAN+rVV10": 4.21, "optB88-vdW": 3.72, "RPBE": 4.5}, "in_rev-vdW-DF2": {"copies_by_their_bonds": {"C to 2 Al": 5, "C to 1 Al": 2, "C to 2 Al; C to 3 Al": 2, "C to 2 Al; C to 3 Al and 1 Ni": 2, "C to 1 Al; C to 4 Al": 1, "C to 3 Al; C to 4 Al and 1 Ni": 1}, "bonds_to_the_slab_Å": {"C–Al": "1.93 to 2.36", "C–Ni": "1.94 to 1.99"}, "to_the_nearest_other_copy_Å": "2.77 to 3.07", "mean_bader_charge_e": -1.53, "work_function_eV": 3.27, "largest_move_of_a_slab_atom_Å": 1.27, "the_last_copy_is_bonded": "C to 3 Al; C to 4 Al and 1 Ni", "the_last_copy's_wavenumbers_cm-1": "395 413 445 502 574 762 1002 1075 2953", "structure_Å": "C 6.79 6.68 2.06; C 6.92 6.49 3.26; H 6.98 6.29 4.31; C 3.80 2.68 0.79; C 2.86 1.91 1.37; H 2.22 2.18 2.23; C 3.65 5.88 1.84; C 3.73 5.26 2.90; H 3.82 4.73 3.83; C -0.11 1.82 2.27; C 0.04 2.09 3.46; H 0.09 2.29 4.51; C 4.84 8.31 0.76; C 4.81 9.35 1.60; H 4.10 9.61 2.40; C 0.54 4.23 0.73; C 0.84 5.09 1.75; H 1.01 4.82 2.81; C 1.85 8.86 1.40; C 1.73 8.19 2.43; H 1.61 7.62 3.33; C -3.53 8.56 0.57; C -3.87 9.45 1.58; H -3.57 9.33 2.63; C -1.08 7.99 2.28; C -1.57 7.34 3.20; H -2.02 6.78 4.00; C 6.86 2.70 0.57; C 6.40 3.63 1.50; H 6.73 3.61 2.55; C 5.47 0.60 1.78; C 5.43 0.51 3.01; H 5.44 0.38 4.07; C 8.61 1.58 2.86; C 8.46 1.48 4.07; H 8.36 1.40 5.14; C -2.27 3.74 0.43; C -2.53 5.02 1.11; H -2.50 5.00 2.21"}}], "denser_layers": "With 14 copies PET-MAD's relaxations left no such layer: two copies came within bonding distance (29 starts); one of the slab's atoms left its site (3 starts). DFT didn't try that count. So the last row is where the search ended, and a real layer may saturate before or after it.", "lower_structures": ["In rev-vdW-DF2, with 9 in the cell, a start in which two copies came within bonding distance ended 2.14 eV a cell lower, so that layer is at best metastable.", "In rev-vdW-DF2, with 10 in the cell, a start in which two copies came within bonding distance ended 1.89 eV a cell lower, so that layer is at best metastable.", "In rev-vdW-DF2, with 11 in the cell, a start in which two copies came within bonding distance ended 2.16 eV a cell lower, so that layer is at best metastable.", "In rev-vdW-DF2, with 13 in the cell, a start in which two copies came within bonding distance ended 2.41 eV a cell lower, so that layer is at best metastable."], "whether_the_methods_agree_on_further_copies": {"margin_eV": 0.05, "on_each_member's_sign": {"agree": 8, "disagree": 0}, "on_each_pair's_order": {"agree": 24, "disagree": 0, "too_close_to_tell": 4}}, "doubts": ["Some of these results are doubtful; see the notes after them."], "notes_on_the_results": {"doubts": ["With 11, 13 in the cell, atoms of the slab move by up to 1.6 Å, which the listed structures don't show. So those energies include a lifting of atoms or a rebuilding of the face, which wasn't searched for itself. They can lie several eV a cell above the lowest, so no further copy's energy is listed between such a row and the next."]}, "run_times": ["a search for a fragment's layers with the learned potential PET-MAD (135 atoms): 5,044 s on 16 vCPUs (AMD EPYC).", "anneals by molecular dynamics, and relaxations with a learned potential, and not DFT, 10 runs (93 to 129 atoms): 103 to 134 s each on one shared H100.", "relaxations with a learned potential, and not DFT, 10 runs (93 to 129 atoms): 1 to 4 s each on one shared H100.", "rev-vdW-DF2 relaxation of a slab in our DFT code, 43 runs (90 to 129 atoms): 31 to 888 s each on 16 vCPUs (AMD EPYC, Intel Xeon).", "rev-vdW-DF2 single point on a slab in our DFT code, with a search for lower electronic states, 12 runs (90 to 129 atoms): 22 to 1,057 s each on 16 vCPUs (AMD EPYC, Intel Xeon).", "r²SCAN+rVV10 single point on a slab in our DFT code, with a search for lower electronic states, 11 runs (90 to 129 atoms): 148 to 346 s each on 16 vCPUs (AMD EPYC, Intel Xeon).", "optB88-vdW single point on a slab in our DFT code, with a search for lower electronic states, 11 runs (90 to 129 atoms): 50 to 146 s each on 16 vCPUs (AMD EPYC, Intel Xeon).", "RPBE single point on a slab in our DFT code, with a search for lower electronic states, 11 runs (90 to 129 atoms): 42 to 205 s each on 16 vCPUs (AMD EPYC, Intel Xeon).", "rev-vdW-DF2 force constants of an adsorbate by finite differences in our DFT code, 10 runs (93 to 129 atoms): 241 to 640 s each on 16 vCPUs (AMD EPYC, Intel Xeon)."]}